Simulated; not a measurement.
{"subject": "A step of wet etching: the Si–O bond of Si(OH)₃–OH, attacked in water by H₃PO₄, with 2 further water molecules", "context": "The molecule can be a dissolved product of etching. The etchant is met in hot phosphoric acid. Clusters and etchants are crossed systematically, so this needn't be a workable etch, and one step's rate isn't a film's etch rate.", "cluster_smiles": "O[Si:1](O)(O)[OH:2]", "etchant_smiles": "[OH:3]P(O)(O)=O", "numbered_atoms": "1 is the centre, 2 leaves it, and 3 or an atom like it attacks. Protons on N, O, S and halogens are free to move, so the names are of the starting forms.", "total_charge": 0, "method": {"search": "A learned potential (OrbMol-v2), with a correction for the solvent that we fitted to DFT, searched at random for the complexes, intermediates and saddles, with protons passing directly or by way of the other molecules. It kept only paths on which the named etchant breaks the named bond, though a water may bind the centre too, and which leave the cluster's other bonds whole. So an attack by another of the molecules, on another bond or on a capping group may be faster. Most of that search ran on a quicker network that we taught to copy the potential, which then refined the lowest. All structures are closed shells, so no path by way of radicals, or of the solid's own electrons and holes, was searched.", "structures_and_vibrations": "B3LYP-D4 in PySCF, in a C-PCM continuum of water with SMD's radii (but at least 2 Å for metals), then converged the lowest candidates, followed each saddle downhill to both its ends by relaxations in short steps, and gave the vibrations, by differences of its forces. Its basis is def2-SVP on H to F, and def2-TZVP on heavier atoms without the main groups' f functions, with diffuse functions on N, chalcogens and halogens. Every structure, vibration and energy here is from DFT or beyond. ", "energies": "Final energies are single points by PySCF, in the def2-TZVPD basis with density fitting, in SMD's continuum of water at 25 °C, with SMD18's radii for Br and I and at least 2 Å for each metal. Elements past Kr have def2's scalar-relativistic core potentials, and there is no other relativity, no spin–orbit coupling and no counterpoise correction. The second continuum is C-PCM, with 1.2 times the van der Waals radii (1.32 Å for H, and at least 2.4 Å for metals) and no surface tensions. The values in a vacuum are on the same structures. There most ions with two or more negative charges don't bind their last electrons, which only the basis holds in. CCSD(T) is a composite estimate of its basis limit in a vacuum, with ωB97M-V's solvation energy added: Hartree–Fock in quadruple zeta, MP2's correlation extrapolated from triple and quadruple zeta (both by PySCF), and Psi4's DLPNO-CCSD(T) less its local MP2 in triple zeta, with its normal cut-offs, but for a tight one on pairs and looser ones on triples. The bases are jun-cc-pV(n+d)Z for H, B to F and Al to Cl, cc-pwCVnZ for the d block, and aug-cc-pwCVnZ less its highest diffuse shell for the heavier p block, with core potentials from Cu on. The d block's outer cores and the heavier p block's d shells are correlated, and other cores are frozen. On 14 small reactions of ours, the local approximation was 0.014 eV (0.6% of their mean size) from canonical CCSD(T) on average, and at most 0.04 eV (3%), and bound every complex a little too weakly.", "charges_and_bond_orders": "Charges, Wiberg's bond orders (both in intrinsic atomic orbitals) and frontier levels are ωB97M-V's in SMD. Atoms are numbered by their lines in that point's own structure, and angles are in degrees.", "free_energies": "A free energy adds to each method's energy the zero-point and thermal terms of a rigid rotor and harmonic oscillator, with Grimme's free-rotor entropy for soft modes, at 1 mol/L. Each state is the lowest arrangement that was found for it, with no symmetry number or entropy of conformers, so values are for one bond. Changes of conformer and of hydrogen bonds, the moves of protons away from an intermediate's centre or within the reactants' and products' complexes, and a metal's uptake of water are all taken to be fast.", "barriers_and_rates": "The barrier is the largest rise in free energy along the path, from the separate reactants, their complex, or any intermediate that is reached before that rise's top. B3LYP-D4, with estimated thermal terms, judges which minima off the path are so reached. But where such a minimum seemed deep enough to raise the barrier, and its way in lay within about 30 kJ/mol of that top, ωB97M-V at 25 °C settles it for all methods. Every method's barrier is along the path that is lowest by ωB97M-V, which needn't be its own lowest. Rates are Eyring's, with no tunnelling or recrossing. The continuum is that of pure water at 25 °C at every temperature, which is a rough stand-in for a hot or concentrated bath, and its own entropy is counted in the energy. Bringing molecules together costs a gas's entropy here, so a barrier from the separate reactants probably grows too fast with temperature, by roughly 15 kJ/mol in 100 K, and these rates give no reliable activation energy."}, "known_errors": "These calculations missed their check against measurements, in every method. On 31 measured rates of molecules in water, ωB97M-V's barriers are 13 kJ/mol (17%) off on average, which is over a hundredfold in rate. It orders 49 of 53 clearly different pairs of molecules' rates rightly, but its differences are about as far off as the measured ones are large. Against 19 etch rates of Si, Ge and their compounds, each taken as one site's barrier, it's 27 kJ/mol (30%) off, and orders only 16 of 21 clear pairs rightly, so it doesn't predict selectivities. Its 22 activation energies are 30 kJ/mol (51%) too low on average. No molecule tested an oxidation, fluoride's attack on Si, or any bond of Si or Ge but Si–O, and nothing tested HfO₂, ZrO₂, a low-k film or any III–V compound but AlN. For Si–O bonds, ωB97M-V's barriers are 13 kJ/mol (19%) too high on average for four methylsiloxanes with H₃O⁺ and OH⁻, but 30 (30%) too low against six etch rates of silica. In our own tests, three new searches in place of the one, with an earlier and less thorough way of following them up, moved 102 barriers by 4 kJ/mol (6%) on average, 13 of them by over 10, and by at most 26. Converging and vibrating the structures again in a triple-zeta basis on every atom moved 21 smaller cases' barriers by 1.2 kJ/mol (1.4%) on average, and by at most 4. The forces leave out the grid's response. Adding it, on a finer grid, moved 34 structures' free energies by 0.3 kJ/mol on average (0.4% of a typical barrier), and by at most 3.", "separate_reactants": {"about": "The zero of every level is the cluster alone at 1 mol/L, and the etchant together with its waters at 1 mol/L, each in the continuum. The etchant's waters are arranged as in a further search, for forms with fewer hydrogen bonds, whose softer vibrations lower the free energy. ", "cluster": {"centre": "Si2", "centre's_charge": 1.97, "centre's_neighbours": [{"atoms": "Si2–O5", "group": "OH, which leaves", "length_ang": 1.635, "bond_order": 0.75, "charge": -0.92, "hydrogen_bonds_accepted": 0}, {"atoms": "Si2–O1", "group": "OH", "length_ang": 1.635, "bond_order": 0.75, "charge": -0.92, "hydrogen_bonds_accepted": 0, "angle_from_the_leaving_atom": 114}, {"atoms": "Si2–O3", "group": "OH", "length_ang": 1.635, "bond_order": 0.75, "charge": -0.92, "hydrogen_bonds_accepted": 0, "angle_from_the_leaving_atom": 101}, {"atoms": "Si2–O4", "group": "OH", "length_ang": 1.635, "bond_order": 0.75, "charge": -0.92, "hydrogen_bonds_accepted": 0, "angle_from_the_leaving_atom": 114}], "highest_filled_eV": -11.397, "lowest_empty_eV": 0.559}, "etchant_with_its_waters": {"molecules": "H₃PO₄ + 2 H₂O", "highest_filled_eV": -11.094}}, "mechanism": "associative: the centre takes a new group, and the bond breaks afterwards", "lowest_path_found": [{"point": "the reactants' complex", "molecules": "SiH₄O₄ + H₃PO₄ + 2 H₂O", "free_energy_at_25_C_kJ_per_mol": {"ωB97M-V": 19.0, "PBE0-D3(BJ)": 11.9, "r²SCAN-D4": 10.5, "LC-ωPBE-D3(BJ)": 20.5, "CCSD(T)": 21.9, "ωB97M-V in C-PCM": 13.0}, "energy_without_thermal_terms_by_ωB97M-V_kJ_per_mol": -51.7, "centre": "Si2", "centre's_charge": 1.96, "centre's_neighbours": [{"atoms": "Si2–O5", "group": "OH, which leaves", "length_ang": 1.641, "bond_order": 0.72, "charge": -0.89, "hydrogen_bonds_accepted": 1}, {"atoms": "Si2–O1", "group": "OH", "length_ang": 1.624, "bond_order": 0.78, "charge": -0.94, "hydrogen_bonds_accepted": 0, "angle_from_the_leaving_atom": 108}, {"atoms": "Si2–O3", "group": "OH", "length_ang": 1.632, "bond_order": 0.76, "charge": -0.91, "hydrogen_bonds_accepted": 0, "angle_from_the_leaving_atom": 114}, {"atoms": "Si2–O4", "group": "OH", "length_ang": 1.643, "bond_order": 0.72, "charge": -0.89, "hydrogen_bonds_accepted": 1, "angle_from_the_leaving_atom": 105}]}, {"point": "saddle 1", "what": "Between the two ends of its descents, Si2–O10 forms.", "unstable_mode_per_cm": "124i", "that_mode_mostly_changes": ["Si2–O10"], "free_energy_at_25_C_kJ_per_mol": {"ωB97M-V": 48.4, "PBE0-D3(BJ)": 46.7, "r²SCAN-D4": 43.5, "LC-ωPBE-D3(BJ)": 50.1, "CCSD(T)": 53.6, "ωB97M-V in C-PCM": 40.6}, "energy_without_thermal_terms_by_ωB97M-V_kJ_per_mol": -19.7, "centre": "Si2", "centre's_charge": 1.91, "centre's_neighbours": [{"atoms": "Si2–O5", "group": "OH, which leaves", "length_ang": 1.676, "bond_order": 0.67, "charge": -0.87, "hydrogen_bonds_accepted": 1}, {"atoms": "Si2–O1", "group": "OH", "length_ang": 1.649, "bond_order": 0.74, "charge": -0.92, "hydrogen_bonds_accepted": 0, "angle_from_the_leaving_atom": 117}, {"atoms": "Si2–O3", "group": "OH", "length_ang": 1.686, "bond_order": 0.67, "charge": -0.94, "hydrogen_bonds_accepted": 0, "angle_from_the_leaving_atom": 100}, {"atoms": "Si2–O4", "group": "OH", "length_ang": 1.665, "bond_order": 0.69, "charge": -0.88, "hydrogen_bonds_accepted": 1, "angle_from_the_leaving_atom": 116}, {"atoms": "Si2–O10", "group": "O(P)", "length_ang": 2.158, "bond_order": 0.27, "charge": -1.0, "hydrogen_bonds_accepted": 0, "angle_from_the_leaving_atom": 82}]}, {"point": "intermediate 1", "what": "an adduct", "molecules": "SiH₇PO₈ + 2 H₂O", "free_energy_at_25_C_kJ_per_mol": {"ωB97M-V": 46.2, "PBE0-D3(BJ)": 42.5, "r²SCAN-D4": 39.1, "LC-ωPBE-D3(BJ)": 45.3, "CCSD(T)": 51.2, "ωB97M-V in C-PCM": 38.7}, "energy_without_thermal_terms_by_ωB97M-V_kJ_per_mol": -21.4, "centre": "Si2", "centre's_charge": 1.89, "centre's_neighbours": [{"atoms": "Si2–O5", "group": "OH, which leaves", "length_ang": 1.692, "bond_order": 0.65, "charge": -0.87, "hydrogen_bonds_accepted": 1}, {"atoms": "Si2–O1", "group": "OH", "length_ang": 1.664, "bond_order": 0.72, "charge": -0.92, "hydrogen_bonds_accepted": 0, "angle_from_the_leaving_atom": 118}, {"atoms": "Si2–O3", "group": "OH", "length_ang": 1.713, "bond_order": 0.63, "charge": -0.96, "hydrogen_bonds_accepted": 0, "angle_from_the_leaving_atom": 96}, {"atoms": "Si2–O4", "group": "OH", "length_ang": 1.679, "bond_order": 0.67, "charge": -0.88, "hydrogen_bonds_accepted": 1, "angle_from_the_leaving_atom": 118}, {"atoms": "Si2–O10", "group": "O(P)", "length_ang": 1.942, "bond_order": 0.38, "charge": -0.98, "hydrogen_bonds_accepted": 0, "angle_from_the_leaving_atom": 85}], "imaginary_modes_counted_as_real_per_cm": ["6i"]}, {"point": "saddle 2", "what": "Between the two ends of its descents, H22 moves from O12 to O5.", "unstable_mode_per_cm": "426i", "that_mode_mostly_changes": ["O12–H22", "O5–H22"], "free_energy_at_25_C_kJ_per_mol": {"ωB97M-V": 59.7, "PBE0-D3(BJ)": 53.7, "r²SCAN-D4": 48.1, "LC-ωPBE-D3(BJ)": 56.7, "CCSD(T)": 65.5, "ωB97M-V in C-PCM": 56.0}, "energy_without_thermal_terms_by_ωB97M-V_kJ_per_mol": -14.8, "centre": "Si2", "centre's_charge": 1.9, "centre's_neighbours": [{"atoms": "Si2–O5", "group": "OH₂, which leaves", "length_ang": 1.742, "bond_order": 0.55, "charge": -0.75, "hydrogen_bonds_accepted": 0}, {"atoms": "Si2–O1", "group": "OH", "length_ang": 1.717, "bond_order": 0.64, "charge": -0.95, "hydrogen_bonds_accepted": 0, "angle_from_the_leaving_atom": 87}, {"atoms": "Si2–O3", "group": "OH", "length_ang": 1.679, "bond_order": 0.69, "charge": -0.88, "hydrogen_bonds_accepted": 1, "angle_from_the_leaving_atom": 122}, {"atoms": "Si2–O4", "group": "OH", "length_ang": 1.684, "bond_order": 0.67, "charge": -0.88, "hydrogen_bonds_accepted": 1, "angle_from_the_leaving_atom": 119}, {"atoms": "Si2–O10", "group": "O(P)", "length_ang": 1.78, "bond_order": 0.49, "charge": -0.99, "hydrogen_bonds_accepted": 0, "angle_from_the_leaving_atom": 84}], "other_changing_bonds": [{"atoms": "O5–H22", "length_ang": 1.17, "bond_order": 0.45}, {"atoms": "O12–H22", "length_ang": 1.253, "bond_order": 0.38}]}, {"point": "intermediate 2", "what": "an adduct", "molecules": "SiH₇PO₈ + 2 H₂O", "free_energy_at_25_C_kJ_per_mol": {"ωB97M-V": 44.4, "PBE0-D3(BJ)": 44.2, "r²SCAN-D4": 42.5, "LC-ωPBE-D3(BJ)": 46.3, "CCSD(T)": 46.7, "ωB97M-V in C-PCM": 42.0}, "energy_without_thermal_terms_by_ωB97M-V_kJ_per_mol": -30.8, "note": "It's the same molecule as intermediate 3, but for its conformer and any protons away from the centre, with a like group named as the one that leaves. So no saddle need be crossed between them.", "centre": "Si2", "centre's_charge": 1.9, "centre's_neighbours": [{"atoms": "Si2–O5", "group": "OH₂, which leaves", "length_ang": 2.062, "bond_order": 0.31, "charge": -0.7, "hydrogen_bonds_accepted": 0}, {"atoms": "Si2–O1", "group": "OH", "length_ang": 1.661, "bond_order": 0.7, "charge": -0.88, "hydrogen_bonds_accepted": 1, "angle_from_the_leaving_atom": 85}, {"atoms": "Si2–O3", "group": "OH", "length_ang": 1.649, "bond_order": 0.73, "charge": -0.89, "hydrogen_bonds_accepted": 1, "angle_from_the_leaving_atom": 88}, {"atoms": "Si2–O4", "group": "OH", "length_ang": 1.649, "bond_order": 0.74, "charge": -0.91, "hydrogen_bonds_accepted": 0, "angle_from_the_leaving_atom": 83}, {"atoms": "Si2–O9", "group": "O(P)", "length_ang": 1.73, "bond_order": 0.56, "charge": -0.98, "hydrogen_bonds_accepted": 0, "angle_from_the_leaving_atom": 177}], "imaginary_modes_counted_as_real_per_cm": ["9i"]}, {"point": "saddle 3", "what": "Between the two ends of its descents, Si2–O5 breaks.", "unstable_mode_per_cm": "74i", "that_mode_mostly_changes": ["Si2–O5"], "free_energy_at_25_C_kJ_per_mol": {"ωB97M-V": 45.6, "PBE0-D3(BJ)": 46.0, "r²SCAN-D4": 44.3, "LC-ωPBE-D3(BJ)": 49.0, "CCSD(T)": 48.4, "ωB97M-V in C-PCM": 41.7}, "energy_without_thermal_terms_by_ωB97M-V_kJ_per_mol": -29.6, "centre": "Si2", "centre's_charge": 1.91, "centre's_neighbours": [{"atoms": "Si2–O5", "group": "OH₂, which leaves", "length_ang": 2.251, "bond_order": 0.23, "charge": -0.73, "hydrogen_bonds_accepted": 0}, {"atoms": "Si2–O1", "group": "OH", "length_ang": 1.642, "bond_order": 0.74, "charge": -0.89, "hydrogen_bonds_accepted": 1, "angle_from_the_leaving_atom": 86}, {"atoms": "Si2–O3", "group": "OH", "length_ang": 1.651, "bond_order": 0.72, "charge": -0.88, "hydrogen_bonds_accepted": 1, "angle_from_the_leaving_atom": 82}, {"atoms": "Si2–O4", "group": "OH", "length_ang": 1.64, "bond_order": 0.75, "charge": -0.91, "hydrogen_bonds_accepted": 0, "angle_from_the_leaving_atom": 80}, {"atoms": "Si2–O9", "group": "O(P)", "length_ang": 1.706, "bond_order": 0.59, "charge": -0.98, "hydrogen_bonds_accepted": 0, "angle_from_the_leaving_atom": 178}]}, {"point": "the products' complex", "molecules": "SiH₅PO₇ + 3 H₂O", "free_energy_at_25_C_kJ_per_mol": {"ωB97M-V": 13.0, "PBE0-D3(BJ)": 6.1, "r²SCAN-D4": 5.1, "LC-ωPBE-D3(BJ)": 14.4, "CCSD(T)": 15.1, "ωB97M-V in C-PCM": 8.2}, "energy_without_thermal_terms_by_ωB97M-V_kJ_per_mol": -59.7, "centre": "Si2", "centre's_charge": 1.97, "centre's_neighbours": [{"atoms": "Si2–O5", "group": "OH₂, which leaves", "length_ang": 4.746, "bond_order": 0, "charge": -0.75, "hydrogen_bonds_accepted": 1}, {"atoms": "Si2–O1", "group": "OH", "length_ang": 1.613, "bond_order": 0.81, "charge": -0.93, "hydrogen_bonds_accepted": 0}, {"atoms": "Si2–O3", "group": "OH", "length_ang": 1.641, "bond_order": 0.73, "charge": -0.89, "hydrogen_bonds_accepted": 1}, {"atoms": "Si2–O4", "group": "OH", "length_ang": 1.626, "bond_order": 0.77, "charge": -0.91, "hydrogen_bonds_accepted": 0}, {"atoms": "Si2–O9", "group": "O(P)", "length_ang": 1.652, "bond_order": 0.66, "charge": -0.98, "hydrogen_bonds_accepted": 0}]}], "barrier": {"at_25_C_kJ_per_mol": {"ωB97M-V": 59.7, "PBE0-D3(BJ)": 53.7, "r²SCAN-D4": 48.1, "LC-ωPBE-D3(BJ)": 56.7, "CCSD(T)": 65.5, "ωB97M-V in C-PCM": 56.0}, "range_over_the_methods_kJ_per_mol": 17.4, "that_range_as_percent_of_ωB97M-V's_barrier": 29, "by_ωB97M-V_it_runs": "from the separate reactants to saddle 2", "its_parts_by_ωB97M-V_kJ_per_mol": {"energy_in_a_vacuum": -67.2, "the_continuum": 52.3, "zero_point_energy": 10.8, "thermal_enthalpy": -8.7, "minus_T_times_entropy": 72.4}, "the_same_rise_by_the_structures'_B3LYP-D4_kJ_per_mol": 55.8}, "rates": [{"celsius": 25, "barrier_by_ωB97M-V_kJ_per_mol": 59.7, "log10_of_the_rate_per_second_with_1_mol_per_L_of_etchant": {"ωB97M-V": 2.3, "PBE0-D3(BJ)": 3.4, "r²SCAN-D4": 4.4, "LC-ωPBE-D3(BJ)": 2.9, "CCSD(T)": 1.3, "ωB97M-V in C-PCM": 3.0}, "log10_of_the_dilute_rate_constant_from_the_separate_reactants_by_ωB97M-V_L_per_mol_s": 2.3}, {"celsius": 80, "barrier_by_ωB97M-V_kJ_per_mol": 72.5, "log10_of_the_rate_per_second_with_1_mol_per_L_of_etchant": {"ωB97M-V": 2.1, "PBE0-D3(BJ)": 3.0, "r²SCAN-D4": 3.8, "LC-ωPBE-D3(BJ)": 2.6, "CCSD(T)": 1.3, "ωB97M-V in C-PCM": 2.7}}, {"celsius": 160, "barrier_by_ωB97M-V_kJ_per_mol": 91.2, "log10_of_the_rate_per_second_with_1_mol_per_L_of_etchant": {"ωB97M-V": 2.0, "PBE0-D3(BJ)": 2.7, "r²SCAN-D4": 3.3, "LC-ωPBE-D3(BJ)": 2.3, "CCSD(T)": 1.3, "ωB97M-V in C-PCM": 2.4}}], "another_path": {"mechanism": "associative: the centre takes a new group, and the bond breaks afterwards", "points": ["the reactants' complex", "saddle 1", "intermediate 1", {"point": "saddle 4", "what": "Between the two ends of its descents, H22 moves from O12 to O4.", "unstable_mode_per_cm": "443i", "that_mode_mostly_changes": ["O12–H22", "O4–H22"], "free_energy_at_25_C_kJ_per_mol": {"ωB97M-V": 59.9, "PBE0-D3(BJ)": 53.8, "r²SCAN-D4": 48.2, "LC-ωPBE-D3(BJ)": 56.9, "CCSD(T)": 65.7, "ωB97M-V in C-PCM": 56.0}, "energy_without_thermal_terms_by_ωB97M-V_kJ_per_mol": -14.6, "centre": "Si2", "centre's_charge": 1.9, "centre's_neighbours": [{"atoms": "Si2–O5", "group": "OH, which leaves", "length_ang": 1.717, "bond_order": 0.64, "charge": -0.95, "hydrogen_bonds_accepted": 0}, {"atoms": "Si2–O1", "group": "OH", "length_ang": 1.679, "bond_order": 0.69, "charge": -0.88, "hydrogen_bonds_accepted": 1, "angle_from_the_leaving_atom": 97}, {"atoms": "Si2–O3", "group": "OH", "length_ang": 1.684, "bond_order": 0.67, "charge": -0.88, "hydrogen_bonds_accepted": 1, "angle_from_the_leaving_atom": 97}, {"atoms": "Si2–O4", "group": "OH₂", "length_ang": 1.742, "bond_order": 0.55, "charge": -0.75, "hydrogen_bonds_accepted": 0, "angle_from_the_leaving_atom": 87}, {"atoms": "Si2–O8", "group": "O(P)", "length_ang": 1.782, "bond_order": 0.49, "charge": -0.99, "hydrogen_bonds_accepted": 0, "angle_from_the_leaving_atom": 171}], "other_changing_bonds": [{"atoms": "O4–H22", "length_ang": 1.172, "bond_order": 0.45}, {"atoms": "O12–H22", "length_ang": 1.251, "bond_order": 0.38}]}, {"point": "intermediate 3", "what": "an adduct", "molecules": "SiH₇PO₈ + 2 H₂O", "free_energy_at_25_C_kJ_per_mol": {"ωB97M-V": 43.6, "PBE0-D3(BJ)": 42.3, "r²SCAN-D4": 40.7, "LC-ωPBE-D3(BJ)": 43.0, "CCSD(T)": 45.7, "ωB97M-V in C-PCM": 45.9}, "energy_without_thermal_terms_by_ωB97M-V_kJ_per_mol": -29.5, "note": "It's the same molecule as intermediate 2, but for its conformer and any protons away from the centre, with a like group named as the one that leaves. So no saddle need be crossed between them.", "centre": "Si2", "centre's_charge": 1.9, "centre's_neighbours": [{"atoms": "Si2–O5", "group": "OH, which leaves", "length_ang": 1.662, "bond_order": 0.7, "charge": -0.88, "hydrogen_bonds_accepted": 1}, {"atoms": "Si2–O1", "group": "OH₂", "length_ang": 1.956, "bond_order": 0.36, "charge": -0.7, "hydrogen_bonds_accepted": 0, "angle_from_the_leaving_atom": 87}, {"atoms": "Si2–O3", "group": "OH", "length_ang": 1.651, "bond_order": 0.74, "charge": -0.91, "hydrogen_bonds_accepted": 0, "angle_from_the_leaving_atom": 121}, {"atoms": "Si2–O4", "group": "OH", "length_ang": 1.667, "bond_order": 0.69, "charge": -0.87, "hydrogen_bonds_accepted": 1, "angle_from_the_leaving_atom": 118}, {"atoms": "Si2–O10", "group": "O(P)", "length_ang": 1.744, "bond_order": 0.55, "charge": -0.99, "hydrogen_bonds_accepted": 0, "angle_from_the_leaving_atom": 93}]}, "intermediate 2", "saddle 3", "the products' complex"], "barrier_at_25_C_kJ_per_mol": {"ωB97M-V": 59.9, "PBE0-D3(BJ)": 53.8, "r²SCAN-D4": 48.2, "LC-ωPBE-D3(BJ)": 56.9, "CCSD(T)": 65.7, "ωB97M-V in C-PCM": 56.0}}, "net_reaction": {"about": "That bond's reaction with the neutral reagent, between separate molecules in the continuum with no explicit water, each at 1 mol/L but for water, which is pure. Against eight measured equilibria, ωB97M-V's net reactions are 28 kJ/mol (109%) too favourable for the four in which HF replaces a borate's OH, and 6 (47%) off on average for the rest.", "smiles": "O=P(O)(O)O + O[Si](O)(O)O >> O + O=P(O)(O)O[Si](O)(O)O", "free_energy_at_25_C_kJ_per_mol": {"ωB97M-V": 7.4, "PBE0-D3(BJ)": 7.0, "r²SCAN-D4": 8.4, "LC-ωPBE-D3(BJ)": 5.6, "CCSD(T)": 5.8, "ωB97M-V in C-PCM": 5.6}, "energy_without_thermal_terms_by_ωB97M-V_kJ_per_mol": -11.2}, "other_saddles_or_held_points": {"about": "These are the structures' own B3LYP-D4 energies, with no thermal terms, above the reactants' complex. None is on the paths above.", "list": [{"between": ["the reactants' complex", "intermediate 2"], "is_a_saddle": true, "energy_kJ_per_mol": 61.6, "changing_bonds_ang": ["Si–O 2.22", "O–H 1.48", "O–H 1.39", "O–H 1.08", "O–H 1.04"]}, {"between": ["the reactants' complex", "intermediate 3"], "is_a_saddle": true, "energy_kJ_per_mol": 64.9, "changing_bonds_ang": ["Si–O 2.23", "O–H 1.47", "O–H 1.41", "O–H 1.07", "O–H 1.04"]}]}, "starts_in_the_search": 10175, "series": ["Si–OH, with OH or OSiH₃ on the centre, in which what changes is the number of OSiH₃ groups on the centre", "Si–OH, with OH or F on the centre, in which what changes is the number of F groups on the centre", "Si(OH)₃ bound to a precursor's leftover group, in which what changes is the group that leaves", "Si–OH, with OH or CH₃ on the centre, in which what changes is the number of CH₃ groups on the centre", "Si(OH)₃–OH with each etchant"], "structures_ang": {"the separate cluster": ["O -0.570 -1.533 0.011", "Si 0.000 -0.001 0.001", "O -1.111 1.107 -0.460", "O 1.263 -0.134 -1.029", "O 0.416 0.558 1.480", "H -1.345 -1.737 0.555", "H -1.536 1.007 -1.324", "H 1.793 0.654 -1.218", "H 1.091 0.079 1.984"], "the reactants' complex": ["O -0.051 -1.883 -1.831", "Si -1.062 -1.606 -0.591", "O -2.417 -2.490 -0.803", "O -0.452 -2.007 0.881", "O -1.325 0.012 -0.511", "O 0.561 1.699 -1.277", "P 1.978 1.075 -0.975", "O 3.000 2.090 -1.623", "O 2.305 1.268 0.534", "O 2.096 -0.322 -1.475", "O 0.736 0.168 2.193", "O -1.815 1.262 1.809", "H 0.786 -1.347 -1.810", "H 0.464 -0.700 1.821", "H -0.260 -2.932 1.095", "H -1.612 0.432 0.344", "H -2.863 -2.477 -1.663", "H 3.076 2.030 -2.592", "H -0.104 0.679 2.191", "H 1.659 0.807 1.211", "H -2.514 0.937 2.399", "H -1.979 2.214 1.715", "H -0.205 1.091 -1.043"], "saddle 1": ["O 2.435 0.252 -0.686", "Si 1.654 -0.080 0.728", "O 2.996 -0.512 1.653", "O 1.142 1.149 1.729", "O 0.776 -1.505 0.798", "O -1.685 -1.266 0.061", "P -1.494 0.182 -0.532", "O -2.458 1.163 0.195", "O -2.060 0.174 -1.982", "O -0.049 0.574 -0.425", "O -0.985 -1.497 -3.622", "O -1.321 2.165 2.239", "H 1.848 0.511 -1.413", "H 3.651 -1.081 1.226", "H 1.736 1.291 2.483", "H 1.150 -2.178 1.388", "H -0.800 -1.576 0.433", "H -2.051 1.601 1.041", "H -1.629 -0.497 -2.620", "H -1.175 -2.416 -3.373", "H -0.016 -1.429 -3.597", "H -0.395 1.842 2.083", "H -1.270 3.132 2.193"], "intermediate 1": ["O 2.418 0.314 -0.706", "Si 1.543 -0.051 0.661", "O 2.908 -0.505 1.591", "O 1.084 1.127 1.766", "O 0.758 -1.548 0.732", "O -1.690 -1.277 0.070", "P -1.472 0.172 -0.495", "O -2.417 1.168 0.217", "O -1.963 0.206 -1.966", "O -0.012 0.536 -0.342", "O -0.932 -1.508 -3.569", "O -1.328 2.208 2.234", "H 1.882 0.592 -1.462", "H 3.564 -1.045 1.131", "H 1.700 1.198 2.511", "H 1.189 -2.196 1.308", "H -0.801 -1.620 0.418", "H -2.015 1.627 1.069", "H -1.547 -0.490 -2.596", "H -1.235 -2.410 -3.370", "H 0.033 -1.541 -3.461", "H -0.400 1.869 2.106", "H -1.268 3.174 2.154"], "saddle 2": ["O 0.237 0.730 -2.862", "Si 0.093 0.234 -1.225", "O -0.521 -1.298 -1.537", "O 1.728 0.365 -0.840", "O -0.950 1.610 -0.991", "O -0.256 0.907 2.818", "P 0.340 -0.111 1.904", "O 1.906 0.090 1.742", "O 0.116 -1.559 2.475", "O -0.255 -0.091 0.490", "O -0.060 -3.192 0.444", "O -1.590 2.538 1.152", "H 0.781 0.170 -3.432", "H -0.601 -1.527 -2.475", "H 2.310 0.698 -1.538", "H -1.073 2.213 -1.743", "H -1.142 1.987 1.860", "H 2.126 0.220 0.774", "H 0.096 -2.262 1.738", "H -0.221 -2.571 -0.309", "H 0.766 -3.650 0.224", "H -1.283 2.054 0.038", "H -2.547 2.446 1.295"], "intermediate 2": ["O -0.753 -1.275 1.062", "Si 0.371 -0.901 -0.103", "O 0.147 0.487 -0.965", "O 1.416 -2.056 -0.645", "O -0.922 -1.843 -1.403", "O 2.677 -0.003 3.271", "P 1.524 0.435 2.456", "O 0.129 0.082 3.132", "O 1.468 -0.193 1.033", "O 1.555 1.998 2.284", "O -0.059 2.836 0.432", "O -1.601 0.111 -3.079", "H -1.588 -1.674 0.779", "H -0.051 2.025 -0.133", "H 2.276 -2.062 -0.197", "H -1.297 -1.278 -2.130", "H -0.428 0.487 -1.760", "H -0.440 -0.467 2.526", "H 0.893 2.371 1.606", "H -0.976 2.928 0.736", "H -0.532 -2.626 -1.826", "H -1.321 0.112 -4.009", "H -2.487 0.506 -3.068"], "saddle 3": ["O -0.934 -0.639 0.289", "Si 0.615 -0.778 -0.238", "O 1.221 0.467 -1.136", "O 1.273 -2.268 -0.438", "O -0.285 -1.348 -2.221", "O 1.635 -0.224 3.767", "P 1.059 0.410 2.564", "O -0.524 0.515 2.627", "O 1.365 -0.352 1.233", "O 1.612 1.871 2.404", "O 1.141 2.935 0.088", "O -2.882 -0.778 -1.600", "H -1.709 -0.674 -0.320", "H 1.141 2.118 -0.465", "H 1.880 -2.548 0.265", "H -0.123 -2.282 -2.428", "H 1.003 0.446 -2.081", "H -0.952 0.138 1.809", "H 1.394 2.334 1.523", "H 0.245 3.298 0.009", "H -1.262 -1.223 -2.259", "H -3.574 -1.454 -1.523", "H -3.338 0.036 -1.870"], "the products' complex": ["O -0.991 1.643 1.354", "Si -1.255 1.216 -0.179", "O -2.439 0.100 -0.393", "O -1.565 2.601 -0.972", "O 3.274 0.737 1.158", "O 0.542 -1.694 -2.004", "P 0.869 -0.882 -0.712", "O 2.370 -0.512 -0.909", "O 0.072 0.485 -0.838", "O 0.544 -1.563 0.570", "O -2.015 -2.001 -2.224", "O 0.942 0.225 2.577", "H -0.318 1.153 1.899", "H -2.325 -1.324 -1.583", "H -1.936 2.564 -1.867", "H 3.381 1.686 0.990", "H -3.340 0.278 -0.080", "H 2.778 -0.006 -0.113", "H -2.328 -2.850 -1.874", "H -0.457 -1.885 -2.128", "H 2.516 0.665 1.787", "H 0.875 -0.043 3.507", "H 0.806 -0.591 2.035"], "saddle 4": ["O -1.827 0.266 -1.047", "Si -0.311 -0.456 -1.107", "O 1.006 0.517 -1.502", "O -0.024 -2.058 -0.488", "O -0.495 -1.179 -2.653", "O 1.383 -0.086 2.627", "P 0.768 0.791 1.588", "O -0.126 0.034 0.596", "O -0.125 1.896 2.263", "O 1.869 1.543 0.727", "O -2.033 2.499 0.588", "O 1.019 -2.554 1.641", "H -2.369 0.153 -1.841", "H 1.350 0.433 -2.403", "H 0.012 -2.784 -1.132", "H -0.701 -0.582 -3.386", "H 1.219 -1.678 2.090", "H 1.753 1.306 -0.240", "H -0.860 2.226 1.641", "H -2.010 1.735 -0.039", "H -1.860 3.283 0.044", "H 0.487 -2.311 0.536", "H 1.875 -2.993 1.500"], "intermediate 3": ["O -2.048 -1.001 -0.890", "Si -0.734 -0.611 0.505", "O -1.753 -1.491 1.461", "O -0.989 1.021 0.277", "O 0.390 -1.356 -0.466", "O 2.832 0.461 1.834", "P 1.376 0.763 2.354", "O 1.383 0.840 3.832", "O 0.929 2.130 1.676", "O 0.431 -0.322 1.770", "O 2.883 -0.240 -0.671", "O -1.865 0.282 -3.139", "H -2.979 -1.018 -0.614", "H -1.477 -1.554 2.387", "H -1.604 1.326 -0.405", "H 0.065 -1.790 -1.269", "H 2.900 0.238 0.845", "H -1.990 -0.509 -1.777", "H 0.163 1.984 1.054", "H 2.839 0.512 -1.282", "H 1.990 -0.661 -0.709", "H -1.274 -0.162 -3.769", "H -1.470 1.159 -3.004"]}, "run_times": ["search by a learned potential (OrbMol-v2) plus a model of solvation, 3 runs (14 to 23 atoms): 189 to 968 s each on 16 vCPUs (AMD EPYC, Intel Xeon).", "convergence of saddles, with the descents to their ends, by B3LYP-D4 in C-PCM water, in PySCF, 6 runs (23 atoms): 254 to 650 s each on 8 vCPUs (AMD EPYC, Intel Xeon).", "relaxation of the lowest candidates by B3LYP-D4 in C-PCM water, in PySCF, 9 runs (14 to 23 atoms): 57 to 428 s each on 8 vCPUs (AMD EPYC, Intel Xeon).", "vibrations by B3LYP-D4 in C-PCM water, in PySCF, 12 runs (14 to 23 atoms): 88 to 869 s each on 16 vCPUs (AMD EPYC, Intel Xeon).", "def2-TZVPD single points in PySCF, in four functionals in SMD water, and in ωB97M-V also in C-PCM and a vacuum, 17 runs (3 to 23 atoms): 18 to 990 s each on 4 vCPUs (AMD EPYC, Intel Xeon).", "search by a learned potential (OrbMol-v2) plus a model of solvation, 3 runs (3 to 9 atoms): 10 to 208 s each on 4 vCPUs (AMD EPYC).", "relaxation of the lowest candidates by B3LYP-D4 in C-PCM water, in PySCF, 4 runs (3 to 14 atoms): 17 to 160 s each on 4 vCPUs (AMD EPYC).", "vibrations by B3LYP-D4 in C-PCM water, in PySCF, 3 runs (3 to 9 atoms): 7 to 79 s each on 4 vCPUs (AMD EPYC)."]}